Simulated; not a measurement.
{"formula": "CaGaN", "space_group": "P4/nmm", "property": "pair of antisites", "of": {"defect": "Ca and Ga on each other's sites", "charge": 0}, "method": {"name": "r²SCAN supercell, relaxed in a fixed cell", "program": "dft", "known_error": "It wasn't checked against measurement; in our tests larger cells changed it by up to 0.52 eV, and may change it by more where the two atoms aren't neighbours or leave their sites."}, "notes": ["Two nearby atoms of unlike elements, from among Ca and Ga, were exchanged in a supercell of 48 atoms that repeats every 10.1 Å, and all atoms were relaxed in the fixed cell."], "structure": {"origin_choice": 2, "cell": {"a": 3.562, "c": 7.503}, "sites": [["Ca", "2c", 0.25, 0.25, 0.1488], ["Ga", "2c", 0.25, 0.25, 0.5822], ["N", "2c", 0.25, 0.25, 0.8276]], "relaxed_in": "r²SCAN", "starting_structure": "a measured one from the Crystallography Open Database"}, "values": {"energy_to_exchange_two_nearby_atoms_eV": 2.94}, "ground_state": {"method": "r²SCAN", "program": "dft", "energy_above_hull_meV_per_atom": 0, "magnetic_order": "none"}, "notes_on_the_results": {"notes": ["The cheapest pair is Ca–Ga (3.23 Å), whose exchange takes 2.94 eV.", "The mean distance to the atoms that were nearest to each site goes from 2.50 to 2.30 Å with Ga on Ca's site (5 N, which end at 1.98 to 3.26 Å) and from 1.84 to 2.15 Å with Ca on Ga's site (1 N). Those atoms are each site's nearest before the swap, and needn't be so afterwards. The distances that shorten by 0.4 Å or more, to under 3.6 Å, are 1 Ca–Ga from 3.37 to 2.94 Å, 1 Ga–N from 2.52 to 1.98 Å, 1 Ga–N from 2.41 to 2.01 Å and 4 N–N from 3.59 to 3.17 Å. One Ga atom moves by 0.6 Å.", "A learned potential (PET-OMat) gave DFT its first guesses. It also pushed the atoms around this pair to look for other minima, and the lowest that it reached in that way led DFT to a higher form. Also relaxed: Ca–Ga (3.23 Å) from a pushed guess, 0.03 eV higher; Ca–Ga (3.25 Å) from a pushed guess, 0.46 eV higher; Ca–Ga (3.25 Å) from its first guess, 0.72 eV higher. Part of that comparison is only on the relaxation's coarser k-points."]}, "run_times": {"this_property": ["The learned potential PET-OMat, relaxations of a supercell with an antisite pair (48 atoms, 2 defect positions): 34 s on 16 vCPUs (AMD EPYC).", "r²SCAN relaxation in a fixed cell, 5 runs (48 atoms, 3×3×3 k-mesh): from 23 s (5 steps) to 38 s (6 steps) on 16 vCPUs (AMD EPYC), summing to 2.7 min.", "r²SCAN single point, 2 runs (6 atoms): 5 s (216 k-points) and 12 s (1,600 k-points) on 4 vCPUs (AMD EPYC).", "r²SCAN single point, 2 runs (48 atoms, 200 k-points): 1.7 to 3.5 min each on 16 vCPUs (AMD EPYC).", "Together these used 2.3 vCPU-hours.", "Its runs, timed or not, include those on the perfect crystal."]}}